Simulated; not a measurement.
{"formula": "Ca2Cu(AsO4)2·2H2O", "space_group": "P2_1/c", "property": "effective masses", "method": {"name": "r²SCAN without spin–orbit coupling or phonons, as the bare bands' conductivity masses, averaged over each edge's carriers at 300 K", "program": "The DFT code and BoltzTraP2 26.3.1", "known_error": "We have no test on magnets or on bands as narrow as its electrons' and holes', whose masses depend strongly on the functional, and whose real carriers often hop as small polarons."}, "notes": ["A carrier's mass is the harmonic mean over directions.", "The distance to the next band is the least at one k-point, among the states within 0.1 eV of the edge.", "A density-of-states mass is that of one band with both spins which would hold as many carriers.", "The moments are held in their order, which a real crystal may have lost at 300 K. Another order, even of nearly the same energy, can halve or double a heavy mass.", "Values are capped at 50 mₑ. A heavier mass is only rough, and the interpolation's noise can make it far too light.", "Coordinates of k are in the reciprocal axes of the conventional cell.", "The remaining notes are on the crystal's structure and ground state.", "r²SCAN can choose the wrong magnetic order, or give one to a crystal that really has none."], "caution": "Some of these results are doubtful; see the notes after them.", "structure": {"cell": {"a": 5.887, "b": 12.777, "c": 5.752, "beta": 110.23}, "sites": [["Ca", "4e", 0.4347, 0.1226, 0.7901], ["Cu", "2a", 0, 0, 0], ["H", "4e", 0.0869, 0.2058, 0.0142], ["H", "4e", 0.2855, 0.1431, 0.2169], ["As", "4e", 0.23, 0.6219, 0.0429], ["O", "4e", 0.0435, 0.1764, 0.5239], ["O", "4e", 0.1744, 0.1357, 0.045], ["O", "4e", 0.2403, 0.538, 0.8136], ["O", "4e", 0.3076, 0.5543, 0.3112], ["O", "4e", 0.4539, 0.7065, 0.0467]], "relaxed_in": "r²SCAN", "starting_structure": "a measured one from the Crystallography Open Database"}, "values": {"electron_mass_mₑ": 16, "electron_masses_by_direction_mₑ": {"at 6° from [101]": 7.8, "at 4° from [10−1]": 24, "along b": "over 50"}, "electron_density_of_states_mass_mₑ": 10, "effective_density_of_conduction_states_at_300_K_per_cm3": 8e+20, "conduction_bottom_at": "near k = (0.41, 0, −0.48)", "distance_to_the_next_conduction_band_of_its_spin_eV": 0.0, "distance_to_the_conduction_bottom_of_the_other_spin_eV": 2.04, "hole_mass_mₑ": 16, "hole_masses_by_direction_mₑ": {"at 3° from c": 6.3, "along b": "over 50", "at 3° from the normal to the bc plane": "over 50"}, "hole_density_of_states_mass_mₑ": 9.2, "effective_density_of_valence_states_at_300_K_per_cm3": 7e+20, "valence_top_at": "zone-boundary point k = (0.5, 0, 0)", "distance_to_the_next_valence_band_of_its_spin_eV": 0.0, "distance_to_the_valence_top_of_the_other_spin_eV": 0.29}, "ground_state": {"method": "r²SCAN", "program": "dft", "energy_above_hull_meV_per_atom": 0, "magnetic_order": "ferromagnetic", "kind_of_order_is_decided_in_this_method": false}, "notes_on_the_results": {"notes": ["Electrons, whose edge lies at a point near k = (0.41, 0, −0.48): 7.83 mₑ at 6° from [101], 24.1 at 4° from [10−1] and 64 along b, with a harmonic mean of 16.2. Their density-of-states mass, that of one band with both spins which would hold as many carriers as all their valleys do, is 10.0 mₑ. At the edge's own wavevector, the next band of its spin lies 0.02 eV higher. Among the states within 0.1 eV of the edge, that vertical distance falls to zero. The other spin's edge lies about 2.04 eV higher.", "Holes, whose edge lies at the zone-boundary point k = (0.5, 0, 0): 6.28 mₑ at 3° from c, 69 along b and 100 at 3° from the normal to the bc plane, with a harmonic mean of 16.4. Their density-of-states mass, that of one band with both spins which would hold as many carriers as all their valleys do, is 9.22 mₑ. At the edge's own wavevector, the next band of its spin lies 0.04 eV lower. Among the states within 0.1 eV of the edge, that vertical distance falls to zero. The other spin's edge lies about 0.29 eV lower.", "HSE06 puts the valence top at Γ, so the holes' masses may differ from these.", "The gap of these bands, 1.72 eV, is well under HSE06's, 4.44, but HSE06 can overstate the gaps of such compounds, so either may be the nearer.", "The remaining notes are on the crystal's structure and ground state.", "The magnetic order is undecided, since the lowest states are too close to rank with confidence.", "Without a U, the gap in r²SCAN of a compound with moments on an open d shell can be several times too narrow."]}, "run_times": {"this_property": ["r²SCAN single point with band energies, 5 runs (38 atoms, 96 k-points, spin-polarised): from 34 s (bands at 1 k-point) to 3.5 min (bands at 320 k-points) on 16 vCPUs (AMD EPYC), summing to 9.3 min.", "BoltzTraP2, band interpolation and Boltzmann transport (38 atoms, 6 bands, 193 irreducible k-points): 3 s on 4 vCPUs (AMD EPYC).", "Together these used 2.5 vCPU-hours."]}}